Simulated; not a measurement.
{"formula": "C13H19NO4S", "space_group": "P2_1", "property": "Bader charges", "method": {"name": "r²SCAN+rVV10, with Bader's analysis of the density", "program": "our DFT code", "known_error": "In our tests on over 100 crystals, our DFT code's and VASP's mean charges of an element differed by 0.01 e in the median, and by about 0.3 e at most, in perchlorates, where our DFT code's match a calculation with all the electrons."}, "notes": ["Sites are numbered by element in the order of the structure's list, and are given only where an element's atoms differ by 0.05 e or more.", "A Bader charge is not an oxidation state: in a salt it's usually smaller, and in an alloy it also counts how the atoms share the space.", "Our own script averages the atoms' charges, and gives any maximum of the density on a bond between two like atoms of a non-metal or metalloid to those atoms.", "The remaining notes are on the crystal's structure and ground state.", "In a crystal of molecules, the gap in r²SCAN+rVV10 was typically 35 to 45% narrower than by G₀W₀ in our tests."], "values": {"mean_charges_e": {"C": 0.2, "H": 0.04, "O": -1.26, "N": -1.33, "S": 3.05}, "charges_of_unlike_sites_e": {"C1": 0.46, "C2": 0.33, "C3": 0.02, "C4": 1.05, "C5": 0.87, "C6": -0.02, "C7": -0.04, "C8": -0.01, "C9": 0.04, "C10": 0.05, "C11": -0.03, "C12": 0.01, "C13": -0.19, "H1": 0.04, "H2": 0.05, "H3": 0.07, "H4": 0.03, "H5": 0.04, "H6": 0.02, "H7": 0.03, "H8": 0.04, "H9": 0.03, "H10": 0.04, "H11": 0.03, "H12": 0.04, "H13": 0.03, "H14": 0.01, "H15": 0.03, "H16": 0.0, "H17": 0.13, "H18": 0.02, "H19": 0.11, "O1": -1.2, "O2": -1.1, "O3": -1.38, "O4": -1.38}, "mean_basin_volumes_Å3": {"C": 7.6, "H": 6.3, "O": 17.3, "N": 10.6, "S": 5.8}}, "structure": {"cell": {"a": 7.503, "b": 6.859, "c": 12.136, "beta": 97.77}, "sites": [["C", "2a", 0.0277, 0.0103, 0.3266], ["C", "2a", 0.062, 0.8146, 0.1575], ["C", "2a", 0.0888, 0.0135, 0.2126], ["C", "2a", 0.1115, 0.0978, 0.6431], ["C", "2a", 0.1849, 0.2572, 0.7295], ["C", "2a", 0.277, 0, 0.6113], ["C", "2a", 0.3054, 0.8546, 0.8077], ["C", "2a", 0.3793, 0.1587, 0.5521], ["C", "2a", 0.3892, 0.2088, 0.7488], ["C", "2a", 0.392, 0.9833, 0.7272], ["C", "2a", 0.4199, 0.4026, 0.2785], ["C", "2a", 0.4688, 0.2895, 0.6483], ["C", "2a", 0.4653, 0.2844, 0.8628], ["H", "2a", 0.013, 0.1224, 0.16], ["H", "2a", 0.0268, 0.1562, 0.3625], ["H", "2a", 0.0825, 0.8196, 0.0702], ["H", "2a", 0.1144, 0.9167, 0.3842], ["H", "2a", 0.1547, 0.706, 0.1988], ["H", "2a", 0.1672, 0.8947, 0.8159], ["H", "2a", 0.2302, 0.0548, 0.22], ["H", "2a", 0.2487, 0.8648, 0.5648], ["H", "2a", 0.2885, 0.2418, 0.4918], ["H", "2a", 0.305, 0.704, 0.779], ["H", "2a", 0.3451, 0.4772, 0.3368], ["H", "2a", 0.3402, 0.4059, 0.1962], ["H", "2a", 0.3819, 0.8601, 0.8908], ["H", "2a", 0.3852, 0.7745, 0.3399], ["H", "2a", 0.4357, 0.4429, 0.6354], ["H", "2a", 0.4327, 0.2499, 0.3039], ["H", "2a", 0.4325, 0.6908, 0.0916], ["H", "2a", 0.4791, 0.0884, 0.5079], ["H", "2a", 0.4842, 0.9335, 0.1386], ["O", "2a", 0.0451, 0.5666, 0.3909], ["O", "2a", 0.1549, 0.4431, 0.6795], ["O", "2a", 0.2547, 0.4879, 0.9844], ["O", "2a", 0.288, 0.1384, 0.022], ["N", "2a", 0.121, 0.2426, 0.8356], ["S", "2a", 0.2796, 0.2941, 0.9417]], "relaxed_in": "r²SCAN+rVV10", "starting_structure": "a measured one from the Crystallography Open Database"}, "ground_state": {"method": "r²SCAN+rVV10", "program": "our DFT code", "energy_above_hull_meV_per_atom": 197, "magnetic_order": "none"}, "notes_on_the_results": {"notes": ["The remaining notes are on the crystal's structure and ground state.", "Its volume ends 5% smaller than in the measured structure from which it began. The calculation leaves out thermal and zero-point expansion."]}, "run_times": {"this_property": ["Our DFT code, r²SCAN+rVV10 single point with Bader charges (76 atoms, 60 k-points): 28 s on 16 vCPUs (AMD EPYC)."]}}